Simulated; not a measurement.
{"material": "amorphous SiO₂/largely crystalline HfO₂ with an oxide layer of 50% Tm and 50% Zr", "family": "dipole layers between amorphous silica and largely crystalline hafnia", "design": {"dopant": "Tm", "codopant": "Zr", "share": 50}, "added_cations_1e14_per_cm2": {"Tm": 3.63, "Zr": 3.63}, "method": "Learned potentials made this structure. NEP89 quenched the two films, and PET-MAD relaxed them, and then, with every mass set to 25 u, melted the middle of the stack at 5000 K, held it at 3200 K for 4.5 ps, cooled it to 1400 K in 9 ps and then to 100 K, and relaxed it. r²SCAN in our DFT code at 500 eV (PAW, Γ point, dipole correction) then relaxed it for up to 12 steps, towards 0.12 eV/Å. Atoms tagged 0 stayed where the potentials put them, and those tagged 2 moved as one body. The undoped stacks' and crystalline oxides' values were calculated beforehand in our DFT code, with the same PAW files. A threshold shift is the vacuum step of a blank, which is the same stack with a layer of HfO₂, less this stack's. The learned potential is poor for open 4f shells, so it melted Lu in place of Tm, and only the DFT relaxation tells the two apart. There Tm is trivalent, with its 4f electrons held in the core, so their levels are left out of the gap.", "check_against_measurements": "This method missed its check: for six elements, differences between mean shifts were 0.32 V off, where 0.25 was allowed and predicting no change gives 0.44. That supports a large change's direction, and not its size. The other quantities are unchecked. No measured shift was compared for Tm. No measured shift was compared for Zr.", "limits": "There is no silicon channel, gate metal or fixed charge, and the layer was put at the interface by hand. The potentials have no explicit long-range electrostatics. PET-MAD's energies favour large dipoles more than r²SCAN's do, so it probably exaggerates differences between layers. The slab's free faces can set its gap. The melt's height is fixed by an assumed volume for each oxide, which the added thickness mostly repeats.", "note": "This is one small glass. Its step scatters from glass to glass by 0.6 to 1.2 V, depending on the layer, so only the mean of many is a prediction. A state's shares are as our DFT code divides it among the atoms, and another division would give other shares.", "caution": "Some of these results are doubtful; see the notes after them.", "zero_of_the_shifts": "The blank only adds HfO₂ to HfO₂, which should shift nothing, yet its vacuum step lies 0.26 ± 0.05 V from that of the stack with no layer, for an unknown cause. So the zero of these shifts is unsure by about that much, and those from the blank were mostly more negative than the measured ones. This layer's mean shift is negative from the blank and positive from the stack with no layer, so the calculation doesn't show which way it moves a threshold.", "threshold_shift_of_all_cells_V": {"mean": -0.135, "standard_error": 0.071, "cells": 128, "mean_from_the_stack_with_no_layer": 0.13}, "r2SCAN": {"vacuum_step_hafnia_less_silica_eV": -1.019, "slab_gap_eV": 4.093, "highest_filled_state_shares": {"O": 0.94, "Si": 0.0, "Hf": 0.05, "Tm": 0.0, "Zr": 0.01}, "lowest_empty_state_shares": {"O": 0.39, "Si": 0.0, "Hf": 0.6, "Tm": 0.0, "Zr": 0.0}, "threshold_shift_V": -0.036, "largest_force_left_eV_per_angstrom": 0.081, "dopants": {"Tm": {"effective_coordination_number": 5.33, "oxygen_bond_angstrom": 2.208, "share_of_its_oxygens_on_Si": 0.15, "share_of_its_oxygens_on_Hf": 0.65}, "Zr": {"effective_coordination_number": 5.05, "oxygen_bond_angstrom": 2.07, "share_of_its_oxygens_on_Si": 0.26, "share_of_its_oxygens_on_Hf": 0.53}}, "Si_O_Si_bridges": 45, "oxygens_on_one_Si": 6, "O_O_bonds": 0}, "structure_from_the_learned_potentials": {"cell_angstrom": [10.5, 10.5, 29.0], "elements": "O Si O O O Si Si Si Si O O Si O O Si O O Si O O O Si O O O O O Si Si Si O O O O O Si O Si O Si O O O Si Si O O O Si Si O O Si O Si O O O O O O Si O O Si O O O O O O Si Hf O O Hf O Hf O Hf O O Hf O Hf O O O O O Hf Hf Hf O O Hf O O O Hf O Hf O Hf O O O O Hf Hf Hf Hf O Hf O O O Hf O O O O O Hf O Hf O O O O Hf O O O O Hf O O O O O Hf O O O O O O Tm O Zr O O Zr Tm O O O Zr O Tm O Zr Tm O O", "tags": "0001011010000111101011011110001101000101110000011001111010000110010101112222112111222211111122212211222211112211122221122121221111122111212222111111111111111111111111", "positions_angstrom": [[9.705, 2.914, 5.174], [5.353, 4.503, 6.585], [2.316, 9.972, 5.698], [6.067, 4.135, 10.712], [0.91, 6.389, 7.514], [9.281, 7.282, 12.1], [3.109, 1.311, 10.688], [0.956, 6.766, 5.915], [1.507, 6.564, 11.523], [6.154, 0.969, 7.78], [7.594, 1.298, 5.612], [10.492, 2.656, 8.324], [0.578, 3.699, 7.228], [7.446, 8.792, 9.916], [5.658, 4.856, 12.11], [1.731, 7.138, 10.037], [2.309, 10.483, 10.145], [9.18, 1.547, 5.95], [5.509, 10.236, 9.96], [6.654, 5.392, 6.205], [2.186, 2.647, 11.048], [4.644, 10.167, 12.904], [1.204, 1.643, 8.702], [10.175, 0.542, 12.888], [4.424, 6.557, 14.44], [6.703, 4.571, 13.317], [1.1, 4.942, 11.587], [7.882, 5.614, 7.211], [3.874, 9.891, 6.235], [2.011, 6.292, 8.7], [0.404, 7.468, 12.176], [6.314, 6.412, 9.628], [5.508, 2.968, 6.068], [3.897, 8.702, 12.831], [10.183, 0.298, 5.601], [0.75, 9.684, 6.164], [4.953, 0.424, 5.532], [7.676, 7.282, 9.504], [9.308, 1.839, 7.549], [4.216, 7.144, 12.947], [10.286, 10.245, 10.24], [5.377, 6.488, 12.017], [0.666, 5.363, 5.092], [6.073, 1.426, 6.214], [3.725, 6.947, 6.397], [9.153, 5.271, 6.366], [5.13, 4.514, 8.206], [2.157, 4.747, 9.258], [1.343, 3.861, 10.36], [10.303, 4.247, 5.907], [4.221, 5.457, 5.94], [10.376, 3.451, 9.751], [0.987, 0.063, 9.192], [8.865, 8.849, 12.203], [6.288, 4.834, 9.279], [3.804, 10.355, 7.799], [8.018, 0.503, 11.129], [2.442, 7.147, 5.461], [4.506, 8.368, 6.16], [0.769, 9.697, 7.797], [0.193, 8.203, 5.698], [6.812, 9.944, 10.869], [4.288, 4.243, 12.757], [7.91, 7.113, 7.861], [4.909, 0.551, 8.749], [4.68, 0.22, 14.37], [7.689, 4.542, 8.432], [4.128, 1.777, 9.504], [3.37, 6.848, 7.994], [3.855, 0.808, 12.02], [8.793, 6.74, 10.6], [9.433, 10.33, 11.668], [0.83, 6.576, 23.47], [0.821, 2.573, 21.901], [0.83, 5.099, 22.086], [4.328, 1.322, 23.482], [6.108, 2.913, 15.79], [2.352, 10.15, 17.479], [2.579, 5.425, 23.902], [0.891, 2.217, 19.788], [5.9, 5.601, 16.414], [8.99, 2.889, 15.124], [6.077, 3.985, 22.376], [6.08, 0.173, 23.908], [0.826, 1.318, 23.481], [7.826, 10.352, 22.087], [4.572, 8.772, 18.066], [2.637, 3.713, 20.279], [2.53, 8.971, 20.116], [9.378, 0.511, 16.345], [6.055, 4.725, 18.261], [4.194, 2.2, 19.752], [7.828, 6.574, 23.472], [4.324, 7.822, 21.894], [0.828, 10.354, 22.08], [7.79, 1.87, 16.457], [2.576, 2.615, 23.856], [7.823, 2.575, 21.896], [2.57, 1.206, 20.104], [9.59, 10.31, 18.388], [6.08, 7.864, 23.849], [7.827, 1.323, 23.48], [4.329, 10.35, 22.093], [2.578, 3.983, 22.38], [9.41, 3.766, 20.193], [0.778, 6.196, 18.259], [4.064, 0.786, 17.953], [4.726, 6.175, 18.741], [6.077, 9.236, 22.377], [9.577, 9.239, 22.366], [6.061, 10.228, 18.34], [9.564, 5.019, 18.519], [5.955, 1.121, 19.855], [4.328, 6.569, 23.477], [2.571, 7.867, 23.847], [9.57, 2.619, 23.858], [7.823, 7.824, 21.887], [0.824, 7.676, 19.736], [7.873, 3.464, 17.964], [9.579, 5.43, 23.9], [4.327, 5.098, 22.087], [0.818, 3.706, 18.368], [9.578, 7.87, 23.837], [4.164, 7.787, 19.831], [4.324, 2.571, 21.897], [2.576, 9.236, 22.372], [1.101, 5.743, 14.537], [9.594, 1.206, 19.99], [7.582, 5.994, 18.742], [6.07, 8.694, 20.219], [7.946, 7.706, 19.77], [9.579, 0.175, 23.898], [6.078, 5.423, 23.9], [0.852, 0.807, 18.255], [0.567, 8.775, 17.953], [7.834, 2.36, 19.832], [2.573, 0.173, 23.901], [2.532, 6.47, 19.97], [7.827, 5.102, 22.084], [0.83, 7.824, 21.883], [6.075, 2.616, 23.851], [9.576, 3.987, 22.381], [6.168, 3.745, 20.158], [7.812, 8.966, 18.227], [2.59, 8.518, 16.267], [2.83, 5.862, 16.78], [8.987, 6.203, 13.274], [0.771, 3.269, 13.949], [4.358, 7.243, 16.524], [2.809, 6.44, 12.457], [5.381, 4.482, 14.841], [9.605, 9.014, 20.181], [3.522, 3.552, 15.094], [2.355, 4.397, 13.71], [4.319, 1.551, 15.879], [7.859, 0.981, 18.329], [6.273, 0.469, 16.508], [9.632, 6.496, 19.982], [2.556, 4.951, 18.597], [4.255, 3.569, 18.186], [0.178, 1.324, 14.777], [6.116, 9.757, 12.317], [9.732, 4.756, 14.571], [1.086, 7.009, 16.326], [9.621, 5.49, 16.391], [2.111, 0.788, 15.88]]}, "structure_after_r2SCAN": {"cell_angstrom": [10.5, 10.5, 29.0], "elements": "O Si O O O Si Si Si Si O O Si O O Si O O Si O O O Si O O O O O Si Si Si O O O O O Si O Si O Si O O O Si Si O O O Si Si O O Si O Si O O O O O O Si O O Si O O O O O O Si Hf O O Hf O Hf O Hf O O Hf O Hf O O O O O Hf Hf Hf O O Hf O O O Hf O Hf O Hf O O O O Hf Hf Hf Hf O Hf O O O Hf O O O O O Hf O Hf O O O O Hf O O O O Hf O O O O O Hf O O O O O O Tm O Zr O O Zr Tm O O O Zr O Tm O Zr Tm O O", "tags": "0001011010000111101011011110001101000101110000011001111010000110010101112222112111222211111122212211222211112211122221122121221111122111212222111111111111111111111111", "positions_angstrom": [[9.705, 2.914, 5.174], [5.353, 4.503, 6.585], [2.316, 9.972, 5.698], [6.025, 4.141, 10.71], [0.91, 6.389, 7.514], [9.193, 7.336, 12.057], [3.091, 1.346, 10.658], [0.956, 6.766, 5.915], [1.42, 6.597, 11.493], [6.154, 0.969, 7.78], [7.594, 1.298, 5.612], [10.492, 2.656, 8.324], [0.578, 3.699, 7.228], [7.377, 8.807, 9.908], [5.549, 4.886, 12.076], [1.7, 7.161, 10.014], [2.291, 10.501, 10.151], [9.18, 1.547, 5.95], [5.46, 10.242, 9.979], [6.654, 5.392, 6.205], [2.159, 2.672, 11.024], [4.565, 10.185, 12.861], [1.204, 1.643, 8.702], [10.098, 0.593, 12.846], [4.345, 6.67, 14.368], [6.585, 4.664, 13.3], [1.018, 4.975, 11.555], [7.882, 5.614, 7.211], [3.874, 9.891, 6.235], [2.011, 6.292, 8.7], [0.314, 7.508, 12.124], [6.294, 6.413, 9.601], [5.508, 2.968, 6.068], [3.811, 8.741, 12.639], [10.183, 0.298, 5.601], [0.75, 9.684, 6.164], [4.953, 0.424, 5.532], [7.636, 7.307, 9.483], [9.308, 1.839, 7.549], [4.119, 7.192, 12.858], [10.252, 10.267, 10.215], [5.244, 6.506, 11.911], [0.666, 5.363, 5.092], [6.073, 1.426, 6.214], [3.725, 6.947, 6.397], [9.153, 5.271, 6.366], [5.13, 4.514, 8.206], [2.149, 4.756, 9.26], [1.313, 3.883, 10.351], [10.303, 4.247, 5.907], [4.221, 5.457, 5.94], [10.355, 3.458, 9.737], [0.976, 0.067, 9.191], [8.786, 8.904, 12.159], [6.285, 4.832, 9.28], [3.804, 10.355, 7.799], [7.964, 0.544, 11.076], [2.442, 7.147, 5.461], [4.506, 8.368, 6.16], [0.769, 9.697, 7.797], [0.193, 8.203, 5.698], [6.768, 9.959, 10.884], [4.172, 4.288, 12.727], [7.91, 7.113, 7.861], [4.909, 0.551, 8.749], [4.482, 0.152, 14.356], [7.689, 4.542, 8.432], [4.112, 1.791, 9.467], [3.37, 6.848, 7.994], [3.855, 0.88, 11.989], [8.762, 6.773, 10.558], [9.374, 10.376, 11.624], [0.589, 6.705, 23.39], [0.58, 2.702, 21.822], [0.588, 5.228, 22.006], [4.087, 1.451, 23.403], [5.943, 2.926, 15.614], [2.153, 10.215, 17.468], [2.338, 5.554, 23.822], [0.666, 2.33, 19.716], [5.681, 5.642, 16.373], [8.844, 2.95, 15.091], [5.836, 4.114, 22.296], [5.839, 0.302, 23.829], [0.585, 1.448, 23.402], [7.585, 10.481, 22.008], [4.324, 8.902, 17.994], [2.399, 3.839, 20.192], [2.288, 9.101, 20.001], [9.17, 0.592, 16.296], [5.823, 4.844, 18.233], [3.963, 2.317, 19.683], [7.587, 6.704, 23.393], [4.083, 7.951, 21.815], [0.587, 10.483, 22.001], [7.588, 1.95, 16.391], [2.335, 2.744, 23.777], [7.582, 2.704, 21.817], [2.346, 1.333, 20.078], [9.373, 10.421, 18.331], [5.839, 7.994, 23.77], [7.586, 1.452, 23.401], [4.088, 10.479, 22.014], [2.337, 4.112, 22.301], [9.176, 3.894, 20.113], [0.55, 6.289, 18.185], [3.854, 0.903, 17.925], [4.502, 6.31, 18.662], [5.836, 9.366, 22.298], [9.336, 9.368, 22.287], [5.837, 10.342, 18.307], [9.326, 5.132, 18.447], [5.739, 1.253, 19.806], [4.087, 6.698, 23.398], [2.33, 7.997, 23.768], [9.329, 2.748, 23.779], [7.582, 7.954, 21.808], [0.591, 7.78, 19.657], [7.624, 3.568, 17.89], [9.338, 5.559, 23.82], [4.086, 5.228, 22.007], [0.586, 3.803, 18.277], [9.337, 7.999, 23.758], [3.923, 7.91, 19.753], [4.083, 2.7, 21.817], [2.335, 9.365, 22.293], [0.894, 5.809, 14.477], [9.366, 1.333, 19.924], [7.352, 6.116, 18.68], [5.834, 8.834, 20.137], [7.716, 7.826, 19.697], [9.338, 0.304, 23.818], [5.837, 5.552, 23.821], [0.651, 0.892, 18.218], [0.328, 8.867, 17.874], [7.606, 2.473, 19.761], [2.332, 0.302, 23.821], [2.303, 6.594, 19.874], [7.586, 5.231, 22.005], [0.589, 7.953, 21.804], [5.834, 2.745, 23.772], [9.335, 4.116, 22.302], [5.931, 3.87, 20.102], [7.588, 9.072, 18.154], [2.375, 8.594, 16.228], [2.614, 5.95, 16.684], [8.839, 6.29, 13.222], [0.611, 3.342, 13.887], [4.167, 7.33, 16.462], [2.688, 6.476, 12.466], [5.218, 4.541, 14.784], [9.371, 9.133, 20.109], [3.355, 3.615, 15.054], [2.189, 4.477, 13.7], [4.133, 1.585, 15.813], [7.635, 1.081, 18.273], [6.058, 0.551, 16.467], [9.401, 6.617, 19.9], [2.321, 5.055, 18.502], [4.041, 3.684, 18.112], [0.023, 1.408, 14.76], [6.082, 9.813, 12.346], [9.537, 4.813, 14.506], [0.851, 7.104, 16.253], [9.393, 5.563, 16.313], [1.942, 0.862, 15.867]]}, "notes_on_the_results": {"known_limit": "Where our DFT code holds a lanthanide's 4f shell in the core, it uses pslibrary's PAW files with an added f projector. That projector was set by agreement with VASP, so a repeat in VASP isn't wholly independent. "}, "run_times": ["melt and quench of 2 cells with the learned potential PET-MAD, 64 runs (166 atoms): 2,627 to 6,850 s each on 4 vCPUs (AMD EPYC, Intel Xeon).", "r²SCAN relaxation in our DFT code, 128 runs (166 atoms): 137 to 1,995 s each on 16 vCPUs (AMD EPYC, Intel Xeon).", "HSE06 single point in our DFT code, 4 runs (166 atoms): 693 to 1,357 s each on 16 vCPUs (AMD EPYC, Intel Xeon)."]}